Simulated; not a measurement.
{"formula": "HfZr3Sb4", "space_group": "P3m1", "property": "optical response and colour of a metal", "method": {"name": "r²SCAN", "program": "dft", "known_error": "In our tests on 21 metals, its reflectance near 633 nm missed the measured one by 4 percentage points in the median, but by 19 to 28 in copper, TiN and AuAl₂, and in an earlier test by 38 in VN."}, "notes": ["The spectrum is that of independent particles, without local fields or spin–orbit coupling. The free electrons' damping isn't calculated, but taken as 0.1 eV. The transitions between bands are smeared by 0.1 eV, and their lifetimes, which would smooth peaks and dips, are left out.", "A reflectance is a flat surface's at normal incidence, and the colour is that of its mirror reflection in daylight. They and ε are means over polarisations. The film is free-standing and has that mean ε, and the sunlight is AM1.5G. The sphere is far smaller than the wavelength, and a value for a range is a mean over photon energy. The dip is the lowest clear local minimum from 390 to 750 nm, and its place is only rough.", "The lowest plasmon is taken as the first energy at which ε₁ rises through zero with an ε₂ under 2, or under 5 if that zero is sharp. The strongest peak of energy loss can lie far higher. Over 8 eV ε₁ often grazes zero, so the plasmon can be many eV wide, and another zero could have counted. Its energy hasn't been tested against measurement."], "caution": "The crystal's structure or ground state is in some doubt; see the notes after the results.", "structure": {"cell": {"a": 4.118, "c": 13.523}, "sites": [["Hf", "1a", 0, 0, 0], ["Zr", "1a", 0, 0, 0.2616], ["Zr", "1b", "1/3", "2/3", 0.4985], ["Zr", "1b", "1/3", "2/3", 0.7636], ["Sb", "1a", 0, 0, 0.6314], ["Sb", "1b", "1/3", "2/3", 0.1286], ["Sb", "1c", "2/3", "1/3", 0.3802], ["Sb", "1c", "2/3", "1/3", 0.8839]], "relaxed_in": "r²SCAN", "starting_structure": "a calculated one from the Open Quantum Materials Database"}, "values": {"unscreened_plasma_energy_of_free_electrons_eV": 2.52, "least_unscreened_plasma_energy_over_polarisations_eV": 2.05, "polarisation_of_plasmon_and_onset": "across c", "lowest_plasmon_eV": 16.8, "interband_onset_eV": null, "reflectance_percent": {"450 nm": 43, "550 nm": 42, "633 nm": 45, "650 nm": 46}, "permittivity_at_633_nm": {"ε1": 2.0, "ε2": 13}, "dip_in_reflectance": {"wavelength_nm": 500, "reflectance_percent": 41}, "interband_ε2": {"0.5 eV": 47, "0.75 eV": 40, "1 eV": 40, "1.25 eV": 28, "1.5 eV": 22, "2 eV": 13, "3 eV": 13, "5 eV": 10}, "colour_CIELAB": {"L*": 71, "a*": 2, "b*": 0, "C*": 2}, "sunlight_absorbed_by_an_opaque_piece_percent": 48, "daylight_through_a_10_nm_film_percent": 34, "width_of_hyperbolic_range_eV": 0.0, "absorption_of_a_small_sphere_in_water_um2_per_um3": {"400 to 700 nm": 15, "700 to 1350 nm": 6.1}, "mean_interband_ε2_from_800_to_2500_nm": 35}, "ground_state": {"method": "r²SCAN", "program": "dft", "energy_above_hull_meV_per_atom": 40, "magnetic_order": "none"}, "notes_on_the_results": {"notes": ["The free electrons' plasma energy is 2.52 eV (2.7 across c and 2.0 along c). The plasmon is given for light polarised across c, where the crystal conducts best. That polarisation's ε₁ first rises through zero at 0.52 eV, but with an ε₂ of 45 that is too damped to count as a plasmon. The lowest zero that is sharp, or has little loss, is the plasmon at 16.80 eV.", "For light polarised across c, the ε₂ of the transitions between bands is already over 1 at 0.3 eV, the lowest energy that is looked at, so no onset is given. A clear window, in which it stays under 1 just above the plasmon, is looked for only where the plasmon lies under 5 eV.", "At 633 nm, by axis, ε is 4.1 + 13i across c and −2.1 + 14i along c. Depending on the polarisation, it reflects 42% across c and 52% along c, a contrast of 10 points.", "The absorption of a small sphere of it in water has no strong, clear peak between 0.5 and 5 eV, but rises to 50 μm² per μm³ by 5 eV. The sphere's plasmon needs ε₁ near −3.5 and a small ε₂.", "From 1.09 eV to 2.15 eV, ε₁ is negative for one polarisation and positive for another, and that is the widest of several such stretches. But to count as hyperbolic it has to be larger in size than ε₂ in both, and no such range is 0.05 eV wide. Within that stretch it comes nearest at 1.85 eV, where ε is 3.2 + 13i across c and −3.9 + 16i along c.", "The remaining notes are on the crystal's structure and ground state.", "Another structure of this formula, one built by analogy with a form of Zr₃TiSb₄, in space group R3, lies 24 meV per atom below the crystal."]}, "run_times": {"this_property": ["r²SCAN single point with independent-particle optics (8 atoms, 432 k-points, 139 bands, k·p interpolation between the k-points): 2.8 min on 4 vCPUs (Intel Xeon)."]}}